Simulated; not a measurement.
{"subject": "Diffusion of one Ru adatom on two layers of pseudomorphic Pd on Mo(110)", "series": ["Adatoms on two layers of pseudomorphic Pd on Mo(110), in which the adatom changes", "Ru adatoms on Mo(110), with a pseudomorphic cap beneath them, in which the cap changes"], "substrate": "The cell has Mo₄₈Pd₃₂ and one adatom, in 10.89 × 10.89 Å at 109°, and is 24.4 Å high. It was cut from the bcc crystal (a = 3.143 Å in r²SCAN+rVV10), with close-packed rows along x, and its lowest 32 atoms are held. The added element's arrangement is a chosen model, begun on the sites that continue the metal's own stacking, and wasn't compared with others, such as mixed, clustered or misfitted ones. The clean slab was relaxed in each semilocal method, also from one random shake, after which it distorted by up to 0.47 Å in r²SCAN+rVV10 (which lowers the cell by 0.94 eV). Each method keeps its own lowest structure, and the others' began from r²SCAN+rVV10's. The lowest site's slab was also relaxed without its adatom. That found nothing lower in r²SCAN+rVV10, PBEsol and RPBE, though in r²SCAN+rVV10, PBEsol and RPBE the whole top layer has moved with the adatom on it, which may depend on the cell's size. No other reconstruction was tried, whatever the real face does.", "method": {"r²SCAN+rVV10": "Plane-wave PAW in the DFT code, with a cutoff of 450 eV (the middle of a smooth one), 3 × 3 k-points centred on Γ, Gaussian smearing of 0.15 eV extrapolated to zero, and a dipole correction. Spin is collinear, with a free moment. Each site and saddle is converged to 0.03 eV/Å on DFT's own forces, and each saddle's DFT curvature along its path is negative or nearly zero, unless a doubt says otherwise. Forces had an SCF tolerance of 1e-6 eV an atom, which is looser than the default. Each energy had the default, and the program's search for lower electronic states.", "PBEsol": "Converged in the same way at its own lattice constant (-0.4%), with a cutoff of 420 eV. Its points began at r²SCAN+rVV10's, and it had no search of its own for other sites or paths.", "RPBE": "Converged in the same way at its own lattice constant (+1.0%), with a cutoff of 420 eV. Its points began at r²SCAN+rVV10's, and it had no search of its own for other sites or paths.", "search": "The learned potential PET-MAD-S v1.6.0 and then PET-OMat-S v1.0.0, corrected to this case's 42 r²SCAN+rVV10 points, proposed the structures. From 9 unlike places it found 2 sites and traced 20 paths between sites, and 6 exchanges with one surface atom, of which DFT followed the lowest if it came within about 0.6 eV of the hops. Every energy here is DFT's, but which sites a saddle joins, and the stability of each point in other directions, rest on that corrected potential.", "left_out": "The energies have no zero-point or thermal part, and no spin–orbit coupling. The cell is neutral, and the surface has no defects but those named."}, "known_errors": ["No measurement on a strained, capped, alloyed or partly covered metal was compared. Against 87 measured barriers on flat faces, mostly of metals, r²SCAN+rVV10's median error is 26% (0.08 eV), more often too high than too low, which misses our mark of 20%. Between cases that share an adatom or a substrate and differ by over 0.1 eV, it has the right order in 169 of 186 pairs, with a mean error of 47% of the mean difference. The measurements have errors too, and those of different laboratories sometimes differ severalfold. On the 67 that all three have, the median errors are 25% in r²SCAN+rVV10, 26% in PBEsol and 19% in RPBE.", "Against 26 measured adsorption energies of metal atoms, nearly all on metals, r²SCAN+rVV10's median error is 26% (0.53 eV; always guessing the measured median gives 15%), and it binds too strongly in 21. That misses our mark of 10%.", "A harder search from other starts, begun on another potential, was made for 24 random cases of this sort. It changed none of 31 barriers by over 0.03 eV, and 2 more had a value in only one of the searches. Rearranged structures are only met by chance, and it met one over 0.1 eV below the usual search's lowest in 1 of those cases. In one its lowest site was 1.6 eV (20%) higher.", "In 15 random cases on flat metals, two more layers with a finer k-mesh and more vacuum changed barriers by a mean of 0.01 eV (2% of their mean size) and at most 0.03 eV, and adsorption energies by a mean of 0.04 eV (1% or less of their mean size) and at most 0.14 eV. In 1 case the larger cell gave no barrier. In one more the two cells' lowest sites were unlike structures, 2.8 eV apart.", "In 11 random cases on flat metals, a wider cell changed barriers by a mean of 0.01 eV (3% of their mean size) and at most 0.07 eV, and adsorption energies by a mean of 0.04 eV (1% of their mean size) and at most 0.11 eV. In one more the two cells' lowest sites were unlike structures, 1.1 eV apart."], "meanings": "An adsorption energy is from the clean slab and the free atom, and is negative where the atom binds. A barrier for hopping is the highest saddle on the lowest route that was found from the adatom's lowest site to a copy of it, less that site's energy. A structure counts as rearranged, and not as a site, if an atom of the slab has left its place, or if the adatom lies over 2 Å below where it would touch the slab from above (by covalent radii). In an exchange the adatom takes a surface atom's place, and that atom becomes the adatom. Its barrier also counts from the lowest site.", "doubts": ["Some of these results are doubtful; see the notes after them."], "energies_eV": {"barrier for hopping, in the easiest direction": {"r²SCAN+rVV10": 0.781, "PBEsol": 0.82, "RPBE": 0.688}, "barrier for exchange with a surface atom": {"r²SCAN+rVV10": 0.701, "PBEsol": 0.491, "RPBE": 0.698}, "adsorption energy": {"r²SCAN+rVV10": -4.52, "PBEsol": -5.164, "RPBE": -3.725}, "adsorption energy in the rearranged structure": {"r²SCAN+rVV10": -4.73}}, "agreement_between_methods": ["The barrier for hopping spans 0.132 eV among these 3 methods, or 17% of their mean size.", "The adsorption energy spans 1.439 eV among these 3 methods, or 32% of their mean size.", "Of the easiest hop and exchange, exchange is lower in r²SCAN+rVV10 and PBEsol, while the two lie within 0.02 eV in RPBE.", "They agree on the sign of each energy that more than one of them gives."], "rates_per_second": {"about": "At 25, 100, 250 and 400 °C, for crossing one copy of that saddle from the site that its barrier counts from, by transition-state theory with no tunnelling or recrossing. Every method takes r²SCAN+rVV10's prefactors, which treat the adatom alone, on a held slab, as a quantum harmonic oscillator. The prefactors haven't been checked against measurements, and an error of 0.1 eV in a barrier changes a rate 49-fold at 25 °C and 5.6-fold at 400 °C.", "hopping, in the easiest direction": {"prefactor": "3.5e12, 3.4e12, 3.4e12, 3.4e12 (from vibrations of 3.8, 4.5 and 4.9 THz at the site, and 4.6 and 5.3 THz across the saddle)", "r²SCAN+rVV10": "2.2e-1, 9.7e1, 1.0e5, 4.9e6", "PBEsol": "4.8e-2, 2.9e1, 4.3e4, 2.5e6", "RPBE": "8.1e0, 1.8e3, 8.1e5, 2.4e7", "fastest_over_slowest": "1.7e2, 61, 19, 9.7"}, "exchange with a surface atom": {"prefactor": "3.5e12, 3.4e12, 3.4e12, 3.4e12 (assumed to be that for hopping in the easiest direction, so these rates may be tenfold off or more)", "r²SCAN+rVV10": "4.9e0, 1.2e3, 6.1e5, 1.9e7", "PBEsol": "1.7e4, 8.0e5, 6.4e7, 7.2e8", "RPBE": "5.5e0, 1.3e3, 6.5e5, 2.0e7", "fastest_over_slowest": "3.5e3, 6.9e2, 1.1e2, 37"}}, "routes_in_r²SCAN+rVV10": {"barrier for hopping, in the easiest direction": "Routes of this height span the whole plane. On the corrected potential one of them has 2 moves, of 2.2 and 0.7 Å, and advances by (2.7, 0.0) Å.", "barrier for exchange with a surface atom": "On the corrected potential the Pd atom that is pushed out ends 3.1 Å from where the adatom was, along [001]."}, "sites_and_saddles_in_r²SCAN+rVV10": {"lowest site": {"nearest_neighbours_A": "2 Pd at 2.46, 1 Pd at 2.52, 1 Pd at 2.54", "height_over_the_clean_slab's_outermost_atom_A": 1.52, "most_displaced_atom_of_the_slab": "Pd, by 0.95 Å, with its neighbours 1 Ru at 2.46, 1 Pd at 2.65, 1 Pd at 2.67, 1 Pd at 2.70, 1 Pd at 2.78, 1 Pd at 2.85, 1 Pd at 2.86 Å", "adatom's_Bader_charge_e": 0.42, "adatom's_Hirshfeld_moment_muB": 2.96, "cell's_moment_muB": 4.54, "change_in_the_work_function_eV": -0.46, "atoms_around_the_adatom_A": "Ru 0.00 0.00 0.00; Pd -1.04 -1.72 -1.41; Pd 1.00 1.67 -1.50; Pd -1.81 1.06 -1.39; Pd 1.74 -1.07 -1.51; Pd -0.28 0.10 -3.57; Pd 3.68 1.38 -1.47"}, "saddle of the hop": {"energy_over_the_lowest_site_eV": 0.781, "nearest_neighbours_A": "2 Pd at 2.39, 1 Pd at 2.72, 1 Pd at 2.86", "height_over_the_clean_slab's_outermost_atom_A": 1.61, "most_displaced_atom_of_the_slab": "Pd, by 0.92 Å, with its neighbours 1 Pd at 2.70, 1 Pd at 2.71, 1 Pd at 2.72, 1 Pd at 2.76, 1 Pd at 2.77, 1 Pd at 2.79, 1 Pd at 2.81, 1 Pd at 2.93 Å", "adatom's_Bader_charge_e": 0.42, "adatom's_Hirshfeld_moment_muB": 3.0, "cell's_moment_muB": 4.45, "change_in_the_work_function_eV": -0.55, "adatom's_rough_share_of_the_motion_along_the_path": 0.77, "atoms_around_the_adatom_A": "Ru 0.00 0.00 0.00; Pd -0.56 1.50 -1.77; Pd 0.83 -1.54 -1.63; Pd -1.90 -1.27 -1.46; Pd 2.17 1.12 -1.49; Pd -3.21 1.19 -1.63; Pd 1.26 0.16 -3.81; Pd 3.51 -1.31 -1.57; Pd -1.49 0.10 -3.83"}, "saddle of the exchange": {"energy_over_the_lowest_site_eV": 0.701, "nearest_neighbours_A": "1 Pd at 2.32, 1 Pd at 2.38, 2 Pd at 2.45, 1 Pd at 2.72", "height_over_the_clean_slab's_outermost_atom_A": 0.54, "most_displaced_atom_of_the_slab": "Pd, by 1.63 Å, with its neighbours 1 Ru at 2.32, 1 Pd at 2.47, 1 Pd at 2.53, 1 Pd at 2.55 Å", "adatom's_Bader_charge_e": 0.38, "adatom's_Hirshfeld_moment_muB": 2.22, "cell's_moment_muB": 3.16, "change_in_the_work_function_eV": -0.12, "adatom's_rough_share_of_the_motion_along_the_path": 0.47, "atoms_around_the_adatom_A": "Ru 0.00 0.00 0.00; Pd -1.29 -1.92 0.03; Pd 2.26 -0.58 -0.49; Pd -1.91 1.46 -0.46; Pd 0.91 2.22 -0.52; Pd -0.40 0.57 -2.63; Pd 0.60 -1.97 -2.51; Pd -3.50 -0.78 -0.48; Pd 2.30 0.82 -2.76; Pd -2.13 -1.86 -2.66; Pd 2.42 -3.21 -0.60; Pd -0.12 -4.04 -0.48; Pd 3.62 1.84 -0.50"}, "end of the exchange": {"nearest_neighbours_A": "1 Pd at 2.47, 1 Pd at 2.59, 1 Pd at 2.65, 1 Pd at 2.66, 1 Pd at 2.74, 2 Pd at 2.80, 1 Pd at 2.83, 1 Pd at 2.86", "height_over_the_clean_slab's_outermost_atom_A": 0.09, "most_displaced_atom_of_the_slab": "Pd, by 2.36 Å, with its neighbours 1 Ru at 2.47, 1 Pd at 2.64, 2 Pd at 2.67 Å", "place": "in the place of the atom that it pushed out", "adatom's_Bader_charge_e": 0.4, "adatom's_Hirshfeld_moment_muB": 2.34, "cell's_moment_muB": 3.7, "change_in_the_work_function_eV": -0.35, "atoms_around_the_adatom_A": "Ru 0.00 0.00 0.00; Pd -1.18 -1.42 1.64; Pd 2.59 -0.13 0.02; Pd 0.17 1.30 -2.30; Pd -1.30 2.32 -0.06; Pd 1.42 2.34 -0.05; Pd 1.25 -1.22 -2.19; Pd 0.28 -2.78 -0.12; Pd -2.83 -0.08 0.03; Pd -1.46 -1.21 -2.15; Pd -2.55 1.30 -2.30; Pd -2.50 -2.86 -0.13; Pd 2.91 1.29 -2.29; Pd 2.99 -2.83 -0.12"}, "other site 1": {"energy_over_the_lowest_site_eV": 0.048, "place": "a long bridge (the lattice's own site)", "nearest_neighbours_A": "2 Pd at 2.45, 1 Pd at 2.52, 1 Pd at 2.55", "height_over_the_clean_slab's_outermost_atom_A": 1.51, "most_displaced_atom_of_the_slab": "Pd, by 0.47 Å", "adatom's_Bader_charge_e": 0.43, "adatom's_Hirshfeld_moment_muB": 2.96, "cell's_moment_muB": 4.57, "change_in_the_work_function_eV": -0.46, "atoms_around_the_adatom_A": "Ru 0.00 0.00 0.00; Pd -1.27 -1.52 -1.44; Pd 1.21 1.54 -1.48; Pd 1.62 -1.31 -1.43; Pd -1.62 1.30 -1.47; Pd 0.20 -0.17 -3.59; Pd -0.04 -3.92 -1.49"}}, "clean_surface": {"work_function_eV": {"r²SCAN+rVV10": 5.3, "PBEsol": 5.35, "RPBE": 5.06}, "top_layer's_d_band_centre_from_the_Fermi_level_eV": {"r²SCAN+rVV10": {"Pd": -1.67}}}, "free_atom": {"moment_muB": {"r²SCAN+rVV10": 4.0, "PBEsol": 4.0, "RPBE": 4.0}}, "notes_on_the_results": {"doubts": ["The search met a structure in which the atom has gone beneath the surface, or displaced or reacted with its atoms, and which is 0.21 eV lower in r²SCAN+rVV10. So any barriers are those of a metastable adatom. In r²SCAN+rVV10 that structure is the exchange's end.", "At the lowest site one of the slab's atoms has moved by 0.9 Å, so the adatom is partly embedded or the surface has buckled under it.", "At the lowest site an atom far from the adatom has moved by 0.9 Å, so its energy probably depends on the cell's size.", "At the saddle of the hop an atom far from the adatom has moved by 0.9 Å, so its energy probably depends on the cell's size.", "At the saddle of the exchange an atom far from the adatom has moved by 0.8 Å, so its energy probably depends on the cell's size."]}, "run_times": ["r²SCAN+rVV10 relaxation of a bulk metal in the DFT code (1 atoms): 9 s on 8 vCPUs (AMD EPYC).", "r²SCAN+rVV10 relaxation of a clean slab (80 atoms): 686 s on 16 vCPUs (AMD EPYC).", "search for sites and paths on the learned potential PET-MAD-S v1.6.0 (81 atoms): 1,100 s on 8 vCPUs (AMD EPYC).", "r²SCAN+rVV10 single points that steer the search in the DFT code, 14 runs (81 atoms): 164 to 994 s each on 16 vCPUs (AMD EPYC, AMD EPYC 9755, Intel Xeon, Intel Xeon 6975P-C).", "search for sites and paths on the learned potential PET-OMat-S v1.0.0, corrected to the DFT points so far, 2 runs (81 atoms): 689 to 959 s each on 8 vCPUs (AMD EPYC, Intel Xeon).", "r²SCAN+rVV10 points that settle a minimum, and its search for lower states, in the DFT code, 3 runs (81 atoms): 528 to 2,174 s each on 16 vCPUs (AMD EPYC, Intel Xeon).", "r²SCAN+rVV10 points that settle a saddle, and its search for lower states, in the DFT code, 3 runs (81 atoms): 950 to 1,646 s each on 16 vCPUs (Intel Xeon, Intel Xeon 6975P-C).", "search for sites and paths on the learned potential PET-OMat-S v1.0.0, corrected to the DFT points so far, 3 runs (81 atoms): 418 to 523 s each on 16 vCPUs (AMD EPYC, Intel Xeon).", "r²SCAN+rVV10 single point of a clean slab, with the search for lower states, in the DFT code (80 atoms): 733 s on 16 vCPUs (AMD EPYC).", "r²SCAN+rVV10 states of a free atom in the DFT code (1 atoms): 40 s on 8 vCPUs (AMD EPYC).", "r²SCAN+rVV10 single points for the adatom's vibrations in the DFT code, 2 runs (81 atoms): 716 to 1,144 s each on 16 vCPUs (AMD EPYC, Intel Xeon).", "PBEsol relaxation of a bulk metal in the DFT code (1 atoms): 7 s on 8 vCPUs (AMD EPYC).", "PBEsol relaxation of a clean slab, 2 runs (80 atoms): 36 to 327 s each on 16 vCPUs (AMD EPYC).", "PBEsol single point of a clean slab, with the search for lower states, in the DFT code (80 atoms): 518 s on 16 vCPUs (AMD EPYC).", "PBEsol states of a free atom in the DFT code (1 atoms): 14 s on 8 vCPUs (AMD EPYC).", "PBEsol points that settle a minimum, and its search for lower states, in the DFT code, 2 runs (81 atoms): 342 to 723 s each on 16 vCPUs (AMD EPYC, Intel Xeon).", "PBEsol points that settle a saddle, and its search for lower states, in the DFT code, 2 runs (81 atoms): 736 to 782 s each on 16 vCPUs (Intel Xeon).", "RPBE relaxation of a bulk metal in the DFT code (1 atoms): 7 s on 8 vCPUs (AMD EPYC).", "RPBE relaxation of a clean slab, 2 runs (80 atoms): 45 to 316 s each on 16 vCPUs (AMD EPYC).", "RPBE single point of a clean slab, with the search for lower states, in the DFT code (80 atoms): 521 s on 16 vCPUs (AMD EPYC).", "RPBE states of a free atom in the DFT code (1 atoms): 16 s on 8 vCPUs (AMD EPYC).", "RPBE points that settle a minimum, and its search for lower states, in the DFT code, 2 runs (81 atoms): 643 to 731 s each on 16 vCPUs (AMD EPYC 9755, Intel Xeon).", "RPBE points that settle a saddle, and its search for lower states, in the DFT code, 2 runs (81 atoms): 639 to 664 s each on 16 vCPUs (AMD EPYC, Intel Xeon 6975P-C).", "r²SCAN+rVV10 relaxation of a clean slab (80 atoms): 19 s on one H100.", "r²SCAN+rVV10 single point of a clean slab, with the search for lower states, in the DFT code (80 atoms): 31 s on one H100.", "PBEsol relaxation of a clean slab (80 atoms): 20 s on one H100.", "PBEsol single point of a clean slab, with the search for lower states, in the DFT code (80 atoms): 26 s on one H100.", "RPBE relaxation of a clean slab (80 atoms): 23 s on one H100.", "RPBE single point of a clean slab, with the search for lower states, in the DFT code (80 atoms): 26 s on one H100."]}